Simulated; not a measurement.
{"formula": "V2O5", "space_group": "Pmmn", "property": "relaxed structure and ground state", "method": {"name": "PBE0", "program": "dft", "in_general": "The crystal is relaxed with density functional theory in a plane-wave PAW code, using PBE0, a hybrid functional with a quarter of exact exchange, with spin. DFT starts from a learned potential's guess (PET-MAD or PET-OMat) where that lies near the starting structure, and from the starting structure too where the guess goes far. A few collinear magnetic orders are tried wherever a moment survives, and the relaxation keeps the starting symmetry unless such an order lowers it. All this is at 0 K, for perfectly ordered crystals, without zero-point energy, spin–orbit coupling, a Hubbard U or long-range dispersion forces. Here r²SCAN relaxes each crystal first and searches its magnetic orders. PBE0 then relaxes it again on a coarser k-mesh, and its energy is corrected to the usual mesh by the change that r²SCAN shows between the two. In HSE06, where we tested it, that leaves an error of about 2 meV per atom in an insulator, and up to 20 in a metal. Where both functionals give a crystal no moments and a gap of over 0.15 eV, and r²SCAN shows that the coarser mesh displaces its structure, that is corrected in the same way."}, "structure": {"origin_choice": 2, "cell": {"a": 3.547, "b": 11.306, "c": 4.812}, "sites": [["V", "4e", 0.25, 0.1009, 0.1091], ["O", "2a", 0.25, 0.25, 0.9997], ["O", "4e", 0.25, 0.1051, 0.4306], ["O", "4e", 0.25, 0.5683, 0.9902]], "relaxed_in": "PBE0", "starting_structure": "a measured one from the Crystallography Open Database", "before_relaxation": {"space_group": "Pmmn", "origin_choice": 2, "cell": {"a": 3.564, "b": 11.512, "c": 4.368}, "sites": [["V", "4e", 0.25, 0.1012, 0.1083], ["O", "2a", 0.25, 0.25, 0.999], ["O", "4e", 0.25, 0.1043, 0.469], ["O", "4e", 0.25, 0.5689, 0.997]]}}, "values": {"volume_Å3_per_atom": 13.78, "density_g_per_cm3": 3.13, "band_gap_eV": 4.49, "least_direct_gap_eV": 4.84, "magnetic_order": "none"}, "measured": ["Measured at 292 K: a = 3.564 Å, b = 11.512 Å and c = 4.368 Å (Enjalbert and Galy, Acta Crystallographica C, 1986; COD 2020756). The relaxed volume is 7.7% larger. In the measured cell, the relaxed fractional coordinates put every atom within 0.17 Å of its measured place."], "notes_on_the_results": {"notes": ["Relaxed V₂O₅: space group Pmmn, 14 atoms in the primitive cell, 13.78 Å³ per atom, 3.13 g/cm³", "Neighbours: V has 5 O (1 at 1.55 and 4 at 1.77 to 2.00 Å) [distorted VO₅ square pyramid]. O1 has 2 V at 1.77 Å (145° apart). O2 has 1 V at 1.55 Å. O3 has 3 V (2 at 1.87 and 1 at 2.00 Å). The shortest V–V distance is 3.07 Å.", "The strongest bonds, judged by their lengths, form layers, and the shortest contact between those is O–O at 3.04 Å.", "Formation energy: −2.376 eV per atom, from bcc V (space group Im-3m) and O₂ molecules.", "Magnetism: no moments.", "r²SCAN had relaxed the crystal to 12.74 Å³ per atom.", "Band gap (PBE0): 4.49 eV, indirect, from a point near k = (0.38, 0.44, 0.5) to Γ. The least direct gap is 4.84 eV, at Γ. On this structure r²SCAN's gap is 2.49 eV, and its least direct gap is 2.80 eV. Here k is in the reciprocal axes of the conventional cell."]}, "run_times": {"this_calculation": ["r²SCAN single point, 3 runs (14 atoms): from 8 s (60 k-points, spin-polarised) to 23 s (216 k-points) on 4 vCPUs, summing to 42 s.", "r²SCAN relaxation, 2 runs (14 atoms, 60 k-points): 5 s (2 steps) and 11 s (10 steps) on 4 vCPUs (AMD EPYC).", "r²SCAN relaxation (14 atoms, 224 k-points, 2 steps): 11 s on 16 vCPUs (Intel Xeon).", "PBE0 relaxation, 2 runs (14 atoms): 14 s (24 k-points, 2 steps) and 44 s (36 k-points, 9 steps) on 16 vCPUs (AMD EPYC).", "r²SCAN single point with band energies (14 atoms, 48 k-points, bands at 85 k-points): 6 s on 16 vCPUs (Intel Xeon).", "r²SCAN single point with band energies (14 atoms, 48 k-points, bands at 14 k-points): 8 s on 4 vCPUs (AMD EPYC).", "PBE0 single point with band energies (14 atoms, 64 k-points, bands at 1 k-point): 52 s on 16 vCPUs (Intel Xeon).", "Together these used 38 vCPU-minutes."]}}